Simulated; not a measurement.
{"formula": "Li2TlMnBr6", "space_group": "R-3", "property": "effective masses", "method": {"name": "r²SCAN+U+rVV10 without spin–orbit coupling or phonons, as the bare bands' conductivity masses, averaged over each edge's carriers at 300 K", "program": "The DFT code and BoltzTraP2 26.3.1"}, "notes": ["A carrier's mass is the harmonic mean over directions.", "The distance to the next band is the least at one k-point, among the states within 0.1 eV of the edge.", "The moments are held in their order, which a real crystal may have lost at 300 K. Another order, even of nearly the same energy, can halve or double a heavy mass.", "Values are capped at 50 mₑ. A heavier mass is only rough, and the interpolation's noise can make it far too light.", "These masses can depend strongly on the U, and with the same U two codes differed by a quarter in one of our tests. Real carriers in such a crystal may hop as small polarons, which are left out.", "The remaining notes are on the crystal's structure and ground state.", "In our tests on five chlorides and bromides, the gap in r²SCAN with a U was up to 1.5 eV too narrow.", "r²SCAN+U+rVV10 can choose the wrong magnetic order, or give one to a crystal that really has none."], "caution": "Some of these results are doubtful; see the notes after them.", "structure": {"cell": {"a": 6.75, "c": 42.492}, "sites": [["Li", "6c", 0, 0, 0.0842], ["Li", "6c", 0, 0, 0.4105], ["Tl", "3a", 0, 0, 0], ["Tl", "3b", 0, 0, 0.5], ["Mn", "6c", 0, 0, 0.256], ["Br", "18f", 0.0011, 0.3286, 0.7051], ["Br", "18f", 0.0038, 0.3435, 0.8899]], "relaxed_in": "r²SCAN+U+rVV10 (U = 1.7 eV on Mn)", "starting_structure": "a calculated one from the Alexandria database"}, "values": {"electron_mass_mₑ": 1.4, "electron_masses_by_direction_mₑ": {"in the ab plane": 0.97, "along c": 16}, "electron_density_of_states_mass_mₑ": 1.3, "effective_density_of_conduction_states_at_300_K_per_cm3": 3.6e+19, "distance_to_the_next_conduction_band_of_its_spin_eV": 0.01, "hole_mass_mₑ": 5.0, "hole_masses_by_direction_mₑ": {"in the ab plane": 3.3, "along c": "over 50"}, "hole_density_of_states_mass_mₑ": 3.9, "effective_density_of_valence_states_at_300_K_per_cm3": 1.9e+20, "distance_to_the_next_valence_band_of_its_spin_eV": 0.13}, "ground_state": {"method": "r²SCAN+U+rVV10", "program": "dft", "energy_above_hull_meV_per_atom": 46, "magnetic_order": "antiferromagnetic"}, "notes_on_the_results": {"notes": ["Holes: 3.34 mₑ in the ab plane and 7400 along c, with a harmonic mean of 5.02. Their density-of-states mass, with all bands and valleys, is 3.86 mₑ. At the edge's own wavevector, the next band of its spin lies 0.30 eV lower. Among the states within 0.1 eV of the edge, that vertical distance falls to about 0.13 eV.", "The magnetic cell is twice as large as the crystal's primitive cell. That folds the bands, so the next band can be the same one, brought from another wavevector.", "The remaining notes are on the crystal's structure and ground state.", "The crystal's relaxation began in space group P-1 with 10 atoms in the primitive cell, and ended within 0.03 Å of the higher symmetry of space group R-3.", "Against the structure on which the magnetic orders were first compared, the lowest one's relaxation strains the crystal by up to 3.4% and shifts atoms by up to 0.41 Å."], "on_the_method": {"known_error": "We have no test on magnets or on bands as narrow as its holes', whose masses depend strongly on the functional and the U, and whose real carriers often hop as small polarons."}}, "run_times": {"this_property": ["r²SCAN+U+rVV10 single point with band energies, 7 runs (40 atoms, 48 k-points, spin-polarised): from 2.4 min (bands at 32 k-points) to 9.5 min (bands at 204 k-points) on 16 vCPUs (Intel Xeon), summing to 39 min.", "BoltzTraP2, band interpolation and Boltzmann transport (40 atoms, 16 bands, 270 irreducible k-points): 6 s on 4 vCPUs (Intel Xeon).", "Together these used 11 vCPU-hours."]}}